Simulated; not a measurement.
{"formula": "SiO2", "space_group": "I-42d", "property": "point defect", "of": {"defect": "As on Si's site"}, "method": {"name": "r²SCAN supercell at one k-point, searched from several starting structures in PBEsol, corrected for its size, and set against HSE06's band edges", "program": "VASP 6.6.1, with our DFT code for the band edges and the permittivity, and pydefect 0.10.1 for the correction", "known_error": "Twenty donors' levels were 0.15 eV from measured ones on average, but the seven deeper than 0.1 eV were 0.4 off and the worst 1.4; formation energies were 0.5 eV off for Schottky and Frenkel pairs, nearly all in halides, and a like calculation of neutral oxygen vacancies was 0.8 eV off."}, "notes": ["Charges from +1 to −1 were calculated, in a supercell of 48 atoms whose images lie 9.9 Å apart. There, at one mean-value k-point, away from Γ, VASP relaxed eight defect structures with PBEsol, and then, with r²SCAN, the best at each charge that the defect held. A relaxation stops, often at its first step in the second functional, once it is predicted to gain under 4 meV more in the first or 8 meV in the second, and that gain is counted. One that runs out of steps may have up to 50 meV left. The size correction (after Kumagai and Oba) uses a static permittivity of 3.7 to 3.9 by axis.", "Only the nearest neighbours are listed, so longer bonds may be left out.", "The remaining notes are on the crystal's structure and ground state.", "A real form can lie above another if it is made at high pressure or temperature. DFT can also misrank two forms, as r²SCAN puts rutile above anatase, and hcp Co above bcc.", "The gap in r²SCAN is typically 20 to 30% too narrow, by our tests."], "caution": "Some of these results are doubtful; see the notes after them.", "structure": {"cell": {"a": 4.951, "c": 7.315}, "sites": [["Si", "4a", 0, 0, 0], ["O", "8d", 0.0972, 0.25, 0.125]], "relaxed_in": "r²SCAN", "starting_structure": "a calculated one from the Materials Project"}, "values": {"stable_charges": null, "transition_levels": null, "formation_energy_with_fermi_level_at_valence_band_top_eV": null, "formation_energy_with_fermi_level_in_mid_gap_eV": null}, "ground_state": {"method": "r²SCAN", "program": "our DFT code", "energy_above_hull_meV_per_atom": 6, "magnetic_order": "none"}, "notes_on_the_results": {"notes": ["The band edges are HSE06's, by our DFT code, 7.7 eV apart. Aligned by the mean electrostatic potential, HSE06's valence-band top lies 0.89 eV below r²SCAN's, and its conduction-band bottom 0.27 eV above r²SCAN's, whose gap is 6.55 eV with the supercell's settings. Unless it is said below, a deep level stays put while those edges move, so its depth changes by that edge's shift.", "The defect's levels aren't settled, since at a charge of −1 the whole cell rearranged. Started from the same rearrangement, the perfect supercell gains nothing that matters in PBEsol, so the rearrangement is the defect's own, and reaches too far for this cell.", "The study goes on without counting those runs of the defect, so none of the numbers below is settled. As the Fermi level rises through the gap, the defect's charge goes from +1 to 0, then −1. (+1/0) lies 4.20 eV above the valence-band top and 3.51 eV below the conduction-band bottom. (0/−1) lies 5.24 eV above the valence-band top and 2.47 eV below the conduction-band bottom. A missing state could only deepen the donor level.", "At a charge of +1, it has 4 O at 1.69 Å, where Si had 4 O at 1.61 Å. At a charge of 0, with one unpaired electron and 87% of the atoms' spin on one As and two O, it has 4 O at 1.75 to 1.85 Å, where Si had 4 O at 1.61 Å, and lies 0.4 Å off the site. At a charge of −1, it has 3 O at 1.75 to 1.78 Å, where Si had 4 O at 1.61 Å (of which 1 O is now 3.34 Å away), and lies 1.6 Å off the site.", "Formation energy, not settled: 1.65 eV with the Fermi level in mid-gap (−2.21 eV at the valence-band top and −0.48 eV at the conduction-band bottom), under the conditions of growth that favour the defect most, with chemical potentials, counted from the elements at 0 K, of −1.51 eV for As and −6.85 eV for Si, in equilibrium with solid AsO₂ from the Materials Project. Where the energy is below zero, the defect would form until it had moved the Fermi level.", "At a charge of 0 the defect can capture a hole from the valence-band top, which frees 4.20 eV. Its luminescence isn't settled, since its levels aren't, so these numbers are only for information. The atoms then move, by 6.4 amu^½ Å in mass-weighted distance, and give 2.52 eV to phonons, so the emission peaks at 1.67 eV. Of that relaxation, 0.44 eV is the correction for the cell's size, mostly for the ions' polarisation beyond it. The motion and its forces are only those within the cell. By the forces that set off that motion, the phonons' mean energy is 65 meV, and so the Huang–Rhys factor is 39. That makes the band 0.95 eV wide at half its height in the cold, and 1.03 eV at 300 K. The two states' parabolas cross 0.28 eV up, which is the classical barrier to capture without light. Any error in HSE06's gap passes into these energies.", "At a charge of −1 at least one starting structure didn't settle, or rearranged the whole cell, and is left out.", "These further numbers aren't settled. Another state at a charge of −1 isn't counted, since the whole cell rearranged. If it is counted, then by r²SCAN's own states, at +1, 0 and −1, (0/−1) lies 2.95 eV below the conduction-band bottom.", "The remaining notes are on the crystal's structure and ground state.", "The crystal lies 6 meV per atom above another structure of this formula, a measured one (COD 9005017) in space group P3_221."]}, "run_times": {"this_property": ["Our DFT code, r²SCAN single point (6 atoms, 5×5×5 k-mesh): 5 s on 4 vCPUs (AMD EPYC).", "Our DFT code, HSE06 single point (6 atoms, 75 k-points): 6 s on 16 vCPUs (AMD EPYC).", "Our DFT code, r²SCAN single point with band energies (6 atoms, 6×6×6 k-mesh, bands at 4 k-points): 5 s on 4 vCPUs (AMD EPYC).", "Our DFT code, r²SCAN DFPT Γ-point phonons, permittivity and Born charges with their ground state (6 atoms, 5×5×5 k-mesh, further k-points of its own for the field's response): 15 s on 4 vCPUs (AMD EPYC).", "pydefect, finite-size charge corrections, 10 runs: 2 to 3 s each on 4 vCPUs (AMD EPYC), summing to 21 s.", "Its runs, timed or not, include those on the perfect crystal, and any on an element, but not those behind its hull of competing phases."]}}